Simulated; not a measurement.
{"material": "amorphous Nb₀.₇Al₀.₃O₂.₂ on monolayer WSe₂", "family": "amorphous insulators on monolayer channels", "design": {"channel": "WSe2", "host": "Nb", "guest": "Al", "share": 0.3, "nitrogen": 0}, "what": "one periodic stack of amorphous Nb₀.₇Al₀.₃O₂.₂ and monolayer WSe₂, with two interfaces", "formula": "Al12Nb28W12H8O92Se24", "method": "A stack is periodic, with one perfect trigonal prismatic sheet of 12 formula units between the two faces of a film of the insulator. The film was melted and quenched alone by the learned potential PET-MAD, with every mass set to 25 u, and four hydrogens on each face, which extra anions balance (two H₂O in an oxide). Restraints kept it within 21 Å, the anions apart, and each hydrogen on an anion near its face. That potential, with D3's dispersion, laid the sheet on the film and set the stack's height. Then r²SCAN+rVV10 relaxed its atoms for up to about eight steps at Γ, and r²SCAN at one other k-point lined up the sheet and the film's middle by the potentials at their atoms. The insulator's edges are medians over 6 cells of the glass alone, which PET-MAD quenched and r²SCAN relaxed. They are from PBE0 with 1/ε∞ of exact exchange, in one snapshot of PET-MAD's zero-point and 300 K vibrations. The sheet is cut from the 2H crystal, as r²SCAN+rVV10 relaxes that. Its edges are the free sheet's in HSE06, each moved as spin–orbit coupling moves r²SCAN's. The code is our DFT code, but for the crystal, the spin–orbit shifts and the glass's ε∞, which are VASP's.", "check_against_measurements": {"summary": "This method failed its check, against 20 barriers for holes by photoemission on MoS₂ and WS₂ of one or more layers. A change of insulator was 1.31 eV off (root mean square), where 0.5 was allowed and predicting no change gives 1.28. The values were 1.0 eV off, and the worst, one each of TiO₂ and ZnO, 2.5 eV. Three changes of channel on silica were 0.95 eV off, against 0.57. Six conduction edges by internal photoemission were from 0.4 eV too low to 1.4 eV too high. These figures are from before hydrogen was tethered to the anions in the melt. The channel's gap, which the barrier for electrons subtracts, is unchecked, as are the density, the permittivity and the bonds.", "properties": {}}, "caveats": ["The barriers rest on the dipoles of the film's faces, which the potential and the assumed amount of hydrogen set, and the standard errors leave that out. The potential feels no long-range field, and nothing keeps a film unpolarised. So a stack's barriers are for the film's middle, between faces whose own can differ by 2 eV. An insulator that is grown on a sheet may meet it quite differently, and its screening of the sheet's gap isn't included.", "A stack has a gap if r²SCAN gives it over 0.3 eV at its one k-point. The others are averaged in, and the mean is unsound if they are the majority.", "By our own rule, a cell is partly crystallised if its cations' strongest Bragg peak is over half a perfect crystal's. Glassy ones have 0.15 to 0.4 of it, and some lie between.", "The hybrid's gaps of these glasses can miss those of real films by about 2 eV either way. Silica's is 9.9 eV against a measured 8.9 (Afanas'ev and Stesmans, 2000).", "The quick quench leaves defects in some films, such as molecules of water, or silicon with under four anions."], "this_stack": {"electron_barrier_ev": 0.067, "hole_barrier_ev": 3.969, "r2scan_gap_at_one_k_point_ev": 1.115}, "mean_of_all_stacks": {"electron_barrier_ev": -0.098, "hole_barrier_ev": 4.133, "percent_with_a_gap": 100.0}, "partly_crystallised": false, "strongest_bragg_peak_of_the_cations": 0.205, "closest_pair_across_without_hydrogen": {"atoms": "Se–O", "angstrom": 2.95}, "hydrogens_on_no_anion": 0, "oxygens_with_two_or_more_hydrogens": 1, "quench_ps": 14.4, "structure_from_learned_potential": {"lattice_angstrom": [[11.424, 0.0, 0.0], [-5.712, 9.894, 0.0], [0.0, 0.0, 27.729]], "sites_fractional": [["W", 0.1717, 0.6777, 0.0559], ["Se", 0.839, 0.3436, 0.9961], ["Se", 0.8389, 0.3445, 0.1164], ["W", 0.3387, 0.0113, 0.056], ["Se", 0.0049, 0.677, 0.996], ["Se", 0.0054, 0.677, 0.116], ["W", 0.1707, 0.1758, 0.0573], ["Se", 0.8386, 0.8446, 0.9964], ["Se", 0.839, 0.8438, 0.1164], ["W", 0.3394, 0.5102, 0.0566], ["Se", 0.0058, 0.1771, 0.9966], ["Se", 0.0048, 0.1775, 0.1171], ["W", 0.506, 0.8449, 0.0566], ["Se", 0.1727, 0.5097, 0.9965], ["Se", 0.1723, 0.5112, 0.1158], ["W", 0.5061, 0.3432, 0.0568], ["Se", 0.1716, 0.011, 0.9964], ["Se", 0.1718, 0.0092, 0.1166], ["W", 0.6727, 0.6774, 0.0563], ["Se", 0.3381, 0.3411, 0.998], ["Se", 0.3392, 0.3437, 0.1168], ["W", 0.8395, 0.0114, 0.0568], ["Se", 0.5057, 0.6779, 0.9971], ["Se", 0.5063, 0.6777, 0.1161], ["W", 0.6725, 0.1778, 0.0566], ["Se", 0.3397, 0.8442, 0.9961], ["Se", 0.3381, 0.8451, 0.1154], ["W", 0.8385, 0.5101, 0.056], ["Se", 0.5065, 0.1777, 0.9962], ["Se", 0.5052, 0.1766, 0.1165], ["W", 0.0053, 0.8437, 0.0563], ["Se", 0.6711, 0.5099, 0.9962], ["Se", 0.6727, 0.5107, 0.1163], ["W", 0.0048, 0.343, 0.0564], ["Se", 0.6726, 0.0109, 0.9969], ["Se", 0.6723, 0.0111, 0.1167], ["O", 0.9419, 0.046, 0.7077], ["O", 0.3045, 0.9241, 0.3743], ["O", 0.6515, 0.9207, 0.7082], ["Nb", 0.5337, 0.7287, 0.4488], ["Nb", 0.4535, 0.8377, 0.7261], ["Nb", 0.6698, 0.8589, 0.577], ["O", 0.0117, 0.6949, 0.7831], ["O", 0.1848, 0.4845, 0.7324], ["O", 0.2984, 0.4761, 0.6379], ["O", 0.4076, 0.9045, 0.2798], ["O", 0.6005, 0.976, 0.6043], ["O", 0.7258, 0.4732, 0.5442], ["Al", 0.7006, 0.5407, 0.4149], ["Nb", 0.839, 0.413, 0.5007], ["Nb", 0.7352, 0.3738, 0.607], ["O", 0.8802, 0.3919, 0.5711], ["O", 0.9678, 0.687, 0.5406], ["Nb", 0.5449, 0.0843, 0.6348], ["Nb", 0.1147, 0.0831, 0.7483], ["O", 0.0741, 0.0399, 0.3684], ["Nb", 0.3058, 0.682, 0.2761], ["O", 0.2663, 0.4913, 0.8305], ["Nb", 0.0189, 0.9382, 0.4375], ["O", 0.4181, 0.2638, 0.3184], ["O", 0.3858, 0.3868, 0.7168], ["O", 0.3479, 0.9848, 0.6144], ["Nb", 0.2865, 0.1077, 0.6302], ["Al", 0.4294, 0.5468, 0.8534], ["O", 0.5646, 0.2203, 0.5874], ["O", 0.2254, 0.027, 0.2935], ["O", 0.4367, 0.6591, 0.3054], ["O", 0.9984, 0.4934, 0.3443], ["Nb", 0.7994, 0.1499, 0.3567], ["Nb", 0.0145, 0.6686, 0.3597], ["Al", 0.9197, 0.6681, 0.6669], ["Al", 0.8962, 0.753, 0.7721], ["O", 0.2739, 0.7475, 0.7529], ["O", 0.0356, 0.4937, 0.49], ["O", 0.9329, 0.0563, 0.4492], ["O", 0.2079, 0.4901, 0.5522], ["O", 0.886, 0.2469, 0.298], ["O", 0.3424, 0.3154, 0.4904], ["Nb", 0.0904, 0.3562, 0.8178], ["O", 0.6689, 0.2537, 0.4902], ["O", 0.4988, 0.6581, 0.7411], ["O", 0.2944, 0.1369, 0.7609], ["Al", 0.6076, 0.65, 0.7873], ["O", 0.4689, 0.9887, 0.6967], ["O", 0.4054, 0.5007, 0.9132], ["O", 0.3976, 0.7863, 0.4493], ["O", 0.8614, 0.3706, 0.427], ["O", 0.7129, 0.9657, 0.8865], ["O", 0.1454, 0.2514, 0.2967], ["O", 0.5865, 0.3272, 0.7595], ["O", 0.4749, 0.7203, 0.5686], ["O", 0.5632, 0.712, 0.839], ["O", 0.1386, 0.6496, 0.4109], ["Al", 0.2926, 0.3788, 0.4417], ["Nb", 0.0503, 0.4512, 0.4191], ["Al", 0.0756, 0.3646, 0.5172], ["Nb", 0.2783, 0.8491, 0.4385], ["O", 0.8126, 0.09, 0.8001], ["O", 0.8143, 0.5436, 0.4628], ["O", 0.7913, 0.995, 0.338], ["O", 0.3463, 0.7124, 0.2098], ["O", 0.7762, 0.5264, 0.6427], ["O", 0.9999, 0.4504, 0.7951], ["O", 0.1666, 0.5041, 0.2662], ["O", 0.6634, 0.6378, 0.4596], ["Al", 0.5758, 0.674, 0.3382], ["O", 0.6911, 0.3816, 0.8579], ["Nb", 0.6869, 0.9306, 0.8181], ["Nb", 0.3085, 0.6175, 0.5973], ["Nb", 0.0883, 0.6065, 0.7535], ["O", 0.9772, 0.2643, 0.3813], ["O", 0.9454, 0.0063, 0.2617], ["O", 0.1664, 0.004, 0.5679], ["Nb", 0.3424, 0.5205, 0.704], ["Al", 0.2798, 0.9166, 0.3132], ["Nb", 0.6027, 0.1853, 0.4281], ["O", 0.1838, 0.7343, 0.3058], ["O", 0.6411, 0.1651, 0.3591], ["O", 0.7451, 0.8423, 0.6348], ["O", 0.8673, 0.754, 0.7077], ["O", 0.5763, 0.537, 0.3669], ["O", 0.5849, 0.7772, 0.3872], ["Al", 0.4777, 0.3616, 0.3691], ["O", 0.8215, 0.0106, 0.5527], ["O", 0.3847, 0.7081, 0.671], ["O", 0.0898, 0.2208, 0.5378], ["O", 0.5261, 0.9085, 0.7903], ["O", 0.3217, 0.2517, 0.5893], ["O", 0.0236, 0.2894, 0.874], ["O", 0.1698, 0.0601, 0.4709], ["O", 0.0374, 0.7898, 0.6277], ["O", 0.7164, 0.091, 0.4311], ["O", 0.1626, 0.0739, 0.6778], ["Al", 0.4284, 0.2628, 0.7281], ["O", 0.7535, 0.825, 0.7739], ["O", 0.3094, 0.2961, 0.3906], ["O", 0.1943, 0.4638, 0.3677], ["O", 0.1065, 0.2212, 0.7802], ["O", 0.7426, 0.6073, 0.7895], ["O", 0.5031, 0.4741, 0.815], ["Nb", 0.2273, 0.166, 0.3295], ["Nb", 0.0737, 0.3742, 0.3176], ["O", 0.4033, 0.552, 0.4457], ["O", 0.0192, 0.9279, 0.7825], ["Nb", 0.7883, 0.6572, 0.5148], ["O", 0.2122, 0.7128, 0.5908], ["O", 0.8467, 0.8273, 0.3928], ["Nb", 0.8108, 0.0656, 0.4863], ["O", 0.4421, 0.1978, 0.6719], ["O", 0.2186, 0.8504, 0.5001], ["O", 0.6985, 0.708, 0.557], ["Al", 0.6378, 0.4411, 0.8118], ["O", 0.138, 0.3671, 0.4566], ["O", 0.4412, 0.0493, 0.4461], ["O", 0.9928, 0.7942, 0.3177], ["O", 0.6449, 0.872, 0.4953], ["O", 0.007, 0.5935, 0.695], ["O", 0.9129, 0.8355, 0.4893], ["O", 0.0705, 0.8141, 0.4134], ["O", 0.7114, 0.2398, 0.6561], ["O", 0.5885, 0.3508, 0.4111], ["Nb", 0.8834, 0.8746, 0.3308], ["Nb", 0.7908, 0.887, 0.7017], ["Nb", 0.1279, 0.811, 0.5696], ["O", 0.8923, 0.2484, 0.5052], ["Nb", 0.221, 0.1798, 0.5298], ["O", 0.7219, 0.7506, 0.3024], ["O", 0.8372, 0.5858, 0.3733], ["H", 0.2968, 0.6389, 0.1872], ["H", 0.4942, 0.9745, 0.2687], ["H", 0.867, 0.0148, 0.2547], ["H", 0.0187, 0.1001, 0.2658], ["H", 0.7854, 0.0564, 0.8931], ["H", 0.777, 0.3859, 0.8565], ["H", 0.3105, 0.4489, 0.9203], ["H", 0.6405, 0.2868, 0.7515]]}, "structure_after_r2scan": {"lattice_angstrom": [[11.424, 0.0, 0.0], [-5.712, 9.894, 0.0], [0.0, 0.0, 27.729]], "sites_fractional": [["W", 0.1782, 0.6927, 0.0618], ["Se", 0.8445, 0.3577, 0.0019], ["Se", 0.8443, 0.3584, 0.1226], ["W", 0.3447, 0.0263, 0.062], ["Se", 0.0111, 0.6918, 0.0018], ["Se", 0.0116, 0.6913, 0.1225], ["W", 0.1764, 0.1904, 0.0634], ["Se", 0.845, 0.8588, 0.0021], ["Se", 0.8446, 0.8578, 0.1226], ["W", 0.3466, 0.5256, 0.0622], ["Se", 0.0111, 0.1911, 0.0023], ["Se", 0.01, 0.1911, 0.1233], ["W", 0.5118, 0.8586, 0.0624], ["Se", 0.1783, 0.5242, 0.0022], ["Se", 0.1781, 0.5249, 0.1214], ["W", 0.5121, 0.3582, 0.0627], ["Se", 0.1772, 0.0256, 0.0022], ["Se", 0.1779, 0.0241, 0.123], ["W", 0.6784, 0.6916, 0.062], ["Se", 0.3433, 0.3551, 0.0036], ["Se", 0.3452, 0.3585, 0.123], ["W", 0.8446, 0.025, 0.0626], ["Se", 0.5122, 0.6928, 0.0019], ["Se", 0.5137, 0.6923, 0.1223], ["W", 0.6779, 0.1917, 0.0625], ["Se", 0.3455, 0.8594, 0.0018], ["Se", 0.3449, 0.8609, 0.1217], ["W", 0.8447, 0.5249, 0.0621], ["Se", 0.5122, 0.1925, 0.0019], ["Se", 0.5112, 0.1914, 0.1227], ["W", 0.0115, 0.8581, 0.0624], ["Se", 0.6774, 0.5245, 0.0018], ["Se", 0.6788, 0.5255, 0.1226], ["W", 0.0101, 0.3569, 0.0624], ["Se", 0.6783, 0.0253, 0.0022], ["Se", 0.6776, 0.0249, 0.1228], ["O", 0.9403, 0.0442, 0.7035], ["O", 0.2763, 0.9005, 0.3712], ["O", 0.647, 0.9147, 0.7043], ["Nb", 0.5368, 0.7237, 0.4468], ["Nb", 0.4492, 0.831, 0.7256], ["Nb", 0.6669, 0.8505, 0.575], ["O", 0.0063, 0.6935, 0.7808], ["O", 0.1816, 0.4797, 0.7322], ["O", 0.291, 0.4666, 0.6367], ["O", 0.3926, 0.8963, 0.2791], ["O", 0.5972, 0.9686, 0.6015], ["O", 0.724, 0.4672, 0.5423], ["Al", 0.706, 0.5401, 0.4122], ["Nb", 0.8319, 0.4038, 0.4999], ["Nb", 0.7311, 0.3677, 0.6064], ["O", 0.8745, 0.3832, 0.5698], ["O", 0.9685, 0.6865, 0.539], ["Nb", 0.5425, 0.076, 0.6332], ["Nb", 0.1113, 0.081, 0.7451], ["O", 0.079, 0.0364, 0.3684], ["Nb", 0.3076, 0.6782, 0.2744], ["O", 0.2618, 0.4891, 0.8323], ["Nb", 0.0188, 0.9348, 0.4371], ["O", 0.4199, 0.2583, 0.3185], ["O", 0.3872, 0.3861, 0.7153], ["O", 0.3464, 0.9809, 0.6122], ["Nb", 0.2887, 0.1077, 0.6283], ["Al", 0.428, 0.5502, 0.8538], ["O", 0.5611, 0.2154, 0.5862], ["O", 0.2231, 0.027, 0.2901], ["O", 0.442, 0.6601, 0.3036], ["O", 0.9996, 0.4873, 0.3471], ["Nb", 0.8024, 0.1456, 0.356], ["Nb", 0.0235, 0.6691, 0.3606], ["Al", 0.9156, 0.6638, 0.6653], ["Al", 0.8893, 0.7511, 0.7702], ["O", 0.268, 0.7429, 0.7501], ["O", 0.029, 0.4864, 0.4893], ["O", 0.9352, 0.0552, 0.4477], ["O", 0.2013, 0.4846, 0.5523], ["O", 0.8905, 0.2454, 0.2983], ["O", 0.3405, 0.3142, 0.4886], ["Nb", 0.0896, 0.3549, 0.8146], ["O", 0.6632, 0.243, 0.4894], ["O", 0.492, 0.6587, 0.7396], ["O", 0.2902, 0.1319, 0.758], ["Al", 0.602, 0.6487, 0.7856], ["O", 0.4651, 0.9818, 0.6941], ["O", 0.4218, 0.5156, 0.914], ["O", 0.4021, 0.7869, 0.4463], ["O", 0.8541, 0.3608, 0.426], ["O", 0.7277, 0.9825, 0.8818], ["O", 0.1456, 0.2484, 0.297], ["O", 0.5812, 0.3233, 0.7597], ["O", 0.471, 0.712, 0.5669], ["O", 0.5611, 0.7149, 0.8366], ["O", 0.1401, 0.6427, 0.4126], ["Al", 0.2895, 0.3765, 0.4397], ["Nb", 0.0454, 0.444, 0.4189], ["Al", 0.0716, 0.3583, 0.5171], ["Nb", 0.2787, 0.8439, 0.4376], ["O", 0.8075, 0.0827, 0.7907], ["O", 0.815, 0.5403, 0.4614], ["O", 0.7983, 0.9923, 0.3377], ["O", 0.3467, 0.7042, 0.2094], ["O", 0.7713, 0.5228, 0.6408], ["O", 0.9961, 0.4488, 0.7934], ["O", 0.1688, 0.4981, 0.2669], ["O", 0.6653, 0.6363, 0.4566], ["Al", 0.5806, 0.6728, 0.3359], ["O", 0.6796, 0.3785, 0.8575], ["Nb", 0.6869, 0.932, 0.816], ["Nb", 0.3059, 0.6127, 0.5972], ["Nb", 0.0814, 0.6031, 0.7521], ["O", 0.9779, 0.258, 0.3818], ["O", 0.9535, 0.0032, 0.2612], ["O", 0.1679, 0.0027, 0.5663], ["Nb", 0.337, 0.5151, 0.7023], ["Al", 0.2548, 0.8997, 0.3095], ["Nb", 0.6054, 0.1828, 0.4253], ["O", 0.1724, 0.7166, 0.3033], ["O", 0.6458, 0.1646, 0.3575], ["O", 0.7393, 0.8326, 0.6327], ["O", 0.8634, 0.7503, 0.7055], ["O", 0.5799, 0.5349, 0.3648], ["O", 0.5899, 0.7746, 0.3855], ["Al", 0.4793, 0.3597, 0.3684], ["O", 0.8207, 0.0042, 0.5514], ["O", 0.3786, 0.6993, 0.668], ["O", 0.0858, 0.213, 0.5358], ["O", 0.5227, 0.9063, 0.7872], ["O", 0.321, 0.2514, 0.5875], ["O", 0.0081, 0.2715, 0.8669], ["O", 0.1719, 0.0551, 0.4699], ["O", 0.0355, 0.7865, 0.6265], ["O", 0.7156, 0.0855, 0.43], ["O", 0.1621, 0.0719, 0.6748], ["Al", 0.4262, 0.2596, 0.7267], ["O", 0.7503, 0.8217, 0.7713], ["O", 0.3109, 0.2941, 0.3895], ["O", 0.1953, 0.4571, 0.3687], ["O", 0.1081, 0.2227, 0.7757], ["O", 0.7364, 0.6043, 0.7876], ["O", 0.4974, 0.4757, 0.8137], ["Nb", 0.2298, 0.1631, 0.3284], ["Nb", 0.0764, 0.3708, 0.3176], ["O", 0.4016, 0.5494, 0.4437], ["O", 0.0136, 0.9269, 0.7797], ["Nb", 0.7902, 0.6538, 0.5129], ["O", 0.2097, 0.7088, 0.5902], ["O", 0.8492, 0.8256, 0.3915], ["Nb", 0.8109, 0.0592, 0.4854], ["O", 0.4424, 0.1959, 0.6704], ["O", 0.2227, 0.8459, 0.4994], ["O", 0.6945, 0.6997, 0.554], ["Al", 0.6307, 0.4402, 0.8112], ["O", 0.1353, 0.363, 0.4566], ["O", 0.4385, 0.0462, 0.4385], ["O", 0.0099, 0.8015, 0.3188], ["O", 0.6425, 0.8676, 0.4939], ["O", 0.0001, 0.5865, 0.6933], ["O", 0.9092, 0.8363, 0.4893], ["O", 0.0604, 0.8003, 0.4173], ["O", 0.7089, 0.2331, 0.6541], ["O", 0.5928, 0.3498, 0.4095], ["Nb", 0.8896, 0.8729, 0.3295], ["Nb", 0.7886, 0.8849, 0.6995], ["Nb", 0.129, 0.8096, 0.5692], ["O", 0.8883, 0.2415, 0.5041], ["Nb", 0.2216, 0.1781, 0.5283], ["O", 0.7298, 0.7472, 0.3014], ["O", 0.8433, 0.5869, 0.3707], ["H", 0.292, 0.6384, 0.1844], ["H", 0.4677, 0.9667, 0.2619], ["H", 0.8751, 0.9939, 0.2445], ["H", 0.014, 0.1009, 0.265], ["H", 0.8041, 0.0729, 0.887], ["H", 0.7678, 0.3901, 0.8617], ["H", 0.3313, 0.4554, 0.925], ["H", 0.6312, 0.2763, 0.7558]]}, "definitions": "The barrier for holes is the channel's valence edge less the insulator's, and that for electrons is the insulator's conduction edge less the channel's. By our own rule, the glass's valence edge passes over one filled level for every 20 anions, which in oxides usually puts it 0.2 to 0.7 eV under the highest, and with nitrogen can put it further. Its conduction edge passes over up to as many empty levels that are spread over fewer than ten atoms.", "run_times": ["r²SCAN and HSE06 on the channel in our DFT code, 2 runs (3 to 12 atoms): 24 to 45 s each on 16 vCPUs (AMD EPYC, Intel Xeon).", "melt, quench and vibrations of the glass with PET-MAD, 6 runs (96 atoms): 1,932 to 2,363 s each on 4 vCPUs (AMD EPYC).", "r²SCAN relaxation of the glass in our DFT code, 6 runs (96 atoms): 235 to 810 s each on 16 vCPUs (AMD EPYC, Intel Xeon).", "levels of the glass in our DFT code, once with HSE06 and twice with dielectric-dependent PBE0, 6 runs (96 atoms): 204 to 432 s each on 16 vCPUs (AMD EPYC, Intel Xeon).", "melt and quench of the film with PET-MAD, 16 runs (140 atoms): 1,590 to 2,674 s each on 4 vCPUs (AMD EPYC).", "relaxation of the sheet on the film with PET-MAD and D3, 16 runs (176 atoms): 447 to 1,049 s each on 4 vCPUs (AMD EPYC).", "r²SCAN+rVV10 relaxation of the stack in our DFT code, 16 runs (176 atoms): 77 to 198 s each on 16 vCPUs (AMD EPYC, Intel Xeon)."]}